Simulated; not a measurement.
{"formula": "Co3Ni", "space_group": "P-6m2", "property": "orbital make-up of the electronic states", "method": {"name": "r²SCAN, with Löwdin's projections of the states", "program": "our DFT code", "known_error": "In our tests on 61 crystals, our DFT code and VASP agreed within 0.05 eV on a centre and 1 point on a share nine times in ten, but another choice of orbitals often changes a share by 10 to 60% of itself, and typically moves a centre by 0.1 eV, or by 0.3 for an early metal's d and 0.7 for a metal's p."}, "notes": ["Our DFT code projects the states on free atoms' orbitals, made orthogonal by Löwdin's method, and our own script averages over energy, so counts and shares are approximate.", "A shell's centre is the mean energy of the middle 80% of its filled states, over all its element's atoms, and its marks are the means around their 10% and 90% points. Its count includes its share of the bonds, so a formally empty shell has one too.", "Energies are from the Fermi level, and states are counted down to −12 eV. A shell may have gaps between its marks, so its centre is a mean and needn't be a level. Weight in a distant band can pull a mark far out, and the centre too.", "Densities of states are of both spins, and are converged to about 5%, except beside narrow peaks and in dips. Those at the Fermi level are averaged over about 0.1 eV, so beside a steep edge they take in its tail.", "The rest of the states lies in shells that aren't named, such as most elements' outer s, or in no orbital, as between the atoms. Most metals' empty p shells aren't projected on, so their neighbours' counts and shares take in part of that weight.", "The remaining notes are on the crystal's structure and ground state.", "r²SCAN puts the magnetic metals Cr, Fe and Co too low in energy beside many of their compounds, so one that has been made can seem unstable, most of all where that element is among its competing phases.", "r²SCAN can give a metal moments that are too large, or that the real one lacks, and can choose the wrong order."], "caution": "The crystal's structure or ground state is in some doubt; see the notes after the results.", "structure": {"cell": {"a": 2.467, "c": 8.058}, "sites": [["Co", "1a", 0, 0, 0], ["Co", "2h", "1/3", "2/3", 0.2492], ["Ni", "1b", 0, 0, 0.5]], "relaxed_in": "r²SCAN", "starting_structure": "a calculated one from the Alexandria database"}, "values": {"filled_shells": {"Co 3d": {"electrons_per_atom": 7.8, "centre_eV": -2.84, "lower_mark_eV": -5.0, "upper_mark_eV": -0.9}, "Ni 3d": {"electrons_per_atom": 8.8, "centre_eV": -2.48, "lower_mark_eV": -4.5, "upper_mark_eV": -1.0}}, "states_at_the_fermi_level_per_eV_per_atom": 0.73, "mean_states_per_eV_per_atom_in_ranges_from_the_fermi_level": {"−1.5 to 0 eV": 1.27, "−0.3 to 0 eV": 0.73, "0 to 0.3 eV": 0.77, "0 to 1.5 eV": 1.08}, "shares_at_the_fermi_level_percent": {"Co 3d": 66, "Ni 3d": 22, "the rest": 12}, "states_at_the_fermi_level_per_eV_per_atom_of_its_element": {"Co 3d": 0.64, "Ni 3d": 0.65}}, "ground_state": {"method": "r²SCAN", "program": "our DFT code", "energy_above_hull_meV_per_atom": 26, "magnetic_order": "ferromagnetic"}, "notes_on_the_results": {"notes": ["Within 1.5 eV of the Fermi level the density of states, per eV and atom and averaged over about 0.1 eV, is highest (2.99) at the lower end of that range. Within 1.5 eV of the Fermi level it is lowest (0.58) at the upper end of that range.", "The remaining notes are on the crystal's structure and ground state.", "The crystal lies 26 meV per atom above another structure of this formula, one from the Materials Project in space group P6_3/mmc."]}, "run_times": {"this_property": ["Our DFT code, r²SCAN single point with density of states (4 atoms, 1,280 k-points, 7,200-point k-mesh for the density of states, spin-polarised): 80 s on 4 vCPUs (AMD EPYC)."]}}